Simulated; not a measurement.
{"formula": "Zr2ZnIn3", "space_group": "Cmmm", "property": "plasma frequency and Fermi velocity", "method": {"name": "r²SCAN", "program": "The DFT code and BoltzTraP2 26.3.1", "known_error": "In our tests on 28 metals, its plasma frequencies missed the measured ones by 13% in the median and were mostly too high, most of all in the magnets Fe and FeSn, at 1.7 and 2.6 times the measured."}, "notes": ["BoltzTraP2 interpolated the bands from 285 irreducible k-points. The sums over the Fermi surface are at 300 K, without spin–orbit coupling. The plasma frequency is Drude's, unscreened. All electrons are taken to have one mean free path λ, which isn't calculated. Correlations that make electrons heavier are left out."], "structure": {"cell": {"a": 4.272, "b": 13.399, "c": 4.367}, "sites": [["Zr", "4i", 0, 0.3438, 0], ["Zn", "2c", 0.5, 0, 0.5], ["In", "2a", 0, 0, 0], ["In", "4j", 0, 0.1701, 0.5]], "relaxed_in": "r²SCAN", "starting_structure": "a calculated one from the Alexandria database"}, "values": {"plasma_frequency_eV": 4.23, "rms_fermi_velocity_1e5_m_per_s": 5.91, "resistivity_times_mean_free_path_1e-16_ohm_m2": 16.7, "lowest_plasma_frequency_eV": 3.58, "highest_plasma_frequency_eV": 4.89, "resistivity_times_mean_free_path_along_best_axis_1e-16_ohm_m2": 12.9, "resistivity_times_mean_free_path_along_worst_axis_1e-16_ohm_m2": 22.1}, "ground_state": {"method": "r²SCAN", "program": "dft", "energy_above_hull_meV_per_atom": 3, "magnetic_order": "none"}, "notes_on_the_results": {"notes": ["The plasma frequency is 4.89 eV along a, 4.13 along b and 3.58 along c, with a root mean square of 4.23. On their own k-mesh, these sums have 0.41 states per eV and atom at the Fermi level.", "The resistivity times λ is 12.9 × 10⁻¹⁶ Ω m² along a, 17.8 along b and 22.1 along c, with a harmonic mean of 16.7."]}, "run_times": {"this_property": ["r²SCAN single point with band energies (6 atoms, 324 k-points, bands at 116 k-points): 12 s on 4 vCPUs (AMD EPYC).", "r²SCAN single point with band energies, 2 runs (6 atoms, 324 k-points): 7 s (bands at 285 k-points) and 9 s (bands at 320 k-points) on 16 vCPUs (AMD EPYC).", "BoltzTraP2, band interpolation and Boltzmann transport, 2 runs (6 atoms, 4 bands): 7 s (116 irreducible k-points) and 7 s (285 irreducible k-points) on 4 vCPUs (AMD EPYC).", "Together these used 6.0 vCPU-minutes."]}}